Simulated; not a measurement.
{"formula": "Ge2TeSe", "space_group": "R-3m", "property": "core-level shift in X-ray photoemission", "of": {"line": "Ge 3d", "reference": "germanium, in space group 227"}, "method": {"name": "r²SCAN without spin–orbit coupling, with a core electron taken out of one atom in a supercell of 64 atoms, and the valence electrons relaxed (ΔSCF). Our own script subtracts the reference crystal's result", "program": "VASP 6.6.1, with our DFT code and pydefect 0.10.1 for a charged supercell's images", "known_error": "In our tests on 31 lines of mostly covalent crystals with a gap and no oxygen or halogen, it missed the measured shifts by 0.3 eV on average, usually too high, and by about 0.9 in diamond, AlN and ZnS, while in ionic oxides most shifts were about 1 eV too high."}, "notes": ["The hole leaves the supercell charged. The screening part includes a correction of +0.03 eV for its periodic images, with the electrons' permittivity of 58.9 to 61.2 that our DFT code gives in r²SCAN.", "Counted from the valence band's top, as the known error's measurements of such crystals are too, a shift tells as much of that top as of the atom's charge. Counted from the Fermi level, as most spectra are, the line would lie higher by up to that top's real distance from the conduction band. The top is r²SCAN's, whose error differs between kinds of state, so a small shift between two crystals with unlike tops may be the functional's.", "If the valence band's top is mainly of the p states of Te, spin–orbit coupling would raise it, and the shift with it, by tenths of an eV.", "The reference is counted from its valence band's top, so the shift is higher than it would be from its Fermi level, by up to its gap. The reference's hole is corrected for its periodic images, and that is subtracted with it.", "A positive shift is a higher binding energy than the reference's. The initial-state part is from the level's depth in the ground state, and the screening part is positive where the hole is screened less well than in the reference. Satellites, vibrations and surfaces are left out.", "The level's depth is from the crystal's own cell, and the screening part from two runs of the supercell with the same settings, with the hole and without. There the hole's atom is a species of its own, and the others may have softer PAW files.", "The reference was calculated at its measured structure.", "The remaining notes are on the crystal's structure and ground state.", "The ground state's two gaps alone don't show whether spin–orbit coupling has inverted the bands.", "With spin–orbit coupling a gap in r²SCAN is usually too narrow, unless the bands are inverted, so it needn't be nearer the real one than the gap without."], "caution": "Some of these results are doubtful; see the notes after them.", "values": {"binding_energy_from_the_valence_band_top_eV": 30.11, "binding_energy_shift_eV": 0.75, "initial_state_part_eV": 0.89, "screening_part_eV": -0.13, "counted_from": "the valence band's top", "reference_counted_from": "the valence band's top"}, "structure": {"cell": {"a": 4.108, "c": 20.02}, "sites": [["Ge", "6c", 0, 0, 0.2447], ["Te", "3a", 0, 0, 0], ["Se", "3b", 0, 0, 0.5]], "relaxed_in": "r²SCAN", "starting_structure": "a calculated one from the Materials Project"}, "ground_state": {"method": "r²SCAN", "program": "our DFT code", "energy_above_hull_meV_per_atom": 97, "magnetic_order": "none"}, "notes_on_the_results": {"notes": ["In r²SCAN, whose gaps are usually too narrow, the hole pulls an empty level down to the valence band, and 0.5 electrons fall into it. That makes the energy less sure than usual. If a real hole does so too, its line has satellites, and this is the energy of its best screened part.", "The remaining notes are on the crystal's structure and ground state.", "In r²SCAN, a gap as narrow as this crystal's is often half the real one, or less."]}, "run_times": {"this_property": ["Our DFT code, r²SCAN DFPT permittivity and Born charges with their ground state (4 atoms, 392 k-points, 16,807-point k-mesh for the density and further k-points of its own for the field's response): 1.9 min on 16 vCPUs (AMD EPYC).", "pydefect, image-charge correction, 2 runs: 2 to 3 s each on 4 vCPUs (AMD EPYC).", "Our DFT code, r²SCAN DFPT permittivity and Born charges with their ground state (2 atoms, 9×9×9 k-mesh, further k-points of its own for the field's response): 6 s on 4 vCPUs (AMD EPYC).", "Its runs, timed or not, include those on its reference."]}}